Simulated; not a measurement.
{"material": "amorphous SiO₂/largely crystalline HfO₂ with an oxide layer of 75% Sn and 25% Y", "family": "dipole layers between amorphous silica and largely crystalline hafnia", "design": {"dopant": "Sn", "codopant": "Y", "share": 25}, "added_cations_1e14_per_cm2": {"Sn": 5.44, "Y": 1.81}, "method": "Learned potentials made this structure. NEP89 quenched the two films, and PET-MAD relaxed them, and then, with every mass set to 25 u, melted the middle of the stack at 5000 K, held it at 3200 K for 4.5 ps, cooled it to 1400 K in 9 ps and then to 100 K, and relaxed it. r²SCAN at 500 eV (PAW, Γ point, dipole correction) then relaxed it for up to 12 steps, towards 0.12 eV/Å. Atoms tagged 0 stayed where the potentials put them, and those tagged 2 moved as one body. The undoped stacks' and crystalline oxides' values were calculated beforehand in the DFT code, with the same PAW files. A threshold shift is the vacuum step of a blank, which is the same stack with a layer of HfO₂, less this stack's.", "check_against_measurements": "This method missed its check: for six elements, differences between mean shifts were 0.32 V off, where 0.25 was allowed and predicting no change gives 0.44. That supports a large change's direction, and not its size. The other quantities are unchecked. No measured shift was compared for Sn. Measured with Y alone, in other stacks: −0.14 V for 0.1 nm of its oxide, and −0.22 V for 0.7 nm (Zheng et al., IEEE Transactions on Electron Devices, 2022).", "limits": "There is no silicon channel, gate metal or fixed charge, and the layer was put at the interface by hand. The potentials have no explicit long-range electrostatics. PET-MAD's energies favour large dipoles more than r²SCAN's do, so it probably exaggerates differences between layers. The slab's free faces can set its gap. The melt's height is fixed by an assumed volume for each oxide, which the added thickness mostly repeats.", "note": "This is one small glass. Its step scatters from glass to glass by 0.6 to 1.2 V, depending on the layer, so only the mean of many is a prediction. A state's shares are as the DFT code divides it among the atoms, and another division would give other shares.", "zero_of_the_shifts": "The blank only adds HfO₂ to HfO₂, which should shift nothing, yet its vacuum step lies 0.26 ± 0.05 V from that of the stack with no layer, for an unknown cause. So the zero of these shifts is unsure by about that much, and those from the blank were mostly more negative than the measured ones. This layer's mean shift is negative from the blank and positive from the stack with no layer, so the calculation doesn't show which way it moves a threshold.", "threshold_shift_of_all_cells_V": {"mean": -0.056, "standard_error": 0.067, "cells": 123, "mean_from_the_stack_with_no_layer": 0.187}, "r2SCAN": {"vacuum_step_hafnia_less_silica_eV": -2.341, "slab_gap_eV": 2.342, "highest_filled_state_shares": {"O": 0.95, "Si": 0.03, "Hf": 0.0, "Y": 0.01, "Sn": 0.0}, "lowest_empty_state_shares": {"O": 0.57, "Si": 0.02, "Hf": 0.03, "Y": 0.01, "Sn": 0.37}, "threshold_shift_V": 0.487, "largest_force_left_eV_per_angstrom": 0.42, "dopants": {"Sn": {"effective_coordination_number": 4.88, "oxygen_bond_angstrom": 2.02, "share_of_its_oxygens_on_Si": 0.12, "share_of_its_oxygens_on_Hf": 0.71}, "Y": {"effective_coordination_number": 4.92, "oxygen_bond_angstrom": 2.248, "share_of_its_oxygens_on_Si": 0.56, "share_of_its_oxygens_on_Hf": 0.33}}, "Si_O_Si_bridges": 43, "oxygens_on_one_Si": 10, "O_O_bonds": 0}, "structure_from_the_learned_potentials": {"cell_angstrom": [10.5, 10.5, 29.0], "elements": "O O O O O O O O O O Si O O Si O Si O Si Si Si O O Si O Si Si O O O O O O O O O Si Si Si Si O O O O Si Si Si Si O O O O O O Si O Si Si Si O Si Si O O O Si O O O O O O O Hf O O Hf O O O Hf Hf O Hf O Hf Hf Hf Hf O Hf O O Hf O O O Hf Hf Hf O O O O O O O O O O O O Hf Hf O Hf Hf O O O Hf O O Hf O O O O O Hf O O O O O O Hf O O Hf O O O O Hf Y Sn O O O O O Sn O Sn Sn O O O O O Sn O O O Y Sn O", "tags": "00000010100110011001011100111000000101111111001101010010101110101011111111121122221111221121212211222221111222121122121111112121212212212211222211111111111111111111111", "positions_angstrom": [[5.554, 1.892, 6.024], [6.562, 4.452, 5.516], [10.26, 9.547, 7.462], [0.335, 1.472, 8.581], [4.855, 10.169, 7.389], [3.696, 0.195, 5.048], [8.037, 5.379, 12.477], [0.95, 10.071, 5.135], [2.865, 4.539, 12.45], [6.982, 8.707, 7.49], [5.445, 3.518, 6.319], [2.813, 7.232, 14.186], [4.546, 0.811, 11.229], [2.313, 3.588, 5.952], [0.058, 5.784, 7.727], [3.503, 7.051, 9.291], [3.158, 2.549, 14.23], [0.138, 5.9, 6.113], [1.889, 1.726, 8.184], [5.88, 8.715, 12.842], [4.656, 7.613, 8.294], [2.406, 6.109, 8.579], [3.103, 3.11, 15.746], [7.954, 3.441, 9.117], [2.177, 0.62, 5.508], [10.296, 10.442, 8.79], [6.774, 1.474, 10.262], [2.379, 2.031, 11.778], [9.286, 2.134, 10.94], [8.821, 9.131, 5.431], [3.919, 3.954, 5.861], [5.776, 3.847, 7.909], [0.394, 7.495, 5.763], [2.238, 0.575, 7.117], [6.264, 9.827, 5.248], [5.976, 0.215, 10.801], [7.304, 8.705, 5.876], [3.565, 1.954, 10.699], [0.864, 5.838, 9.141], [5.476, 4.906, 12.22], [8.729, 0.478, 9.019], [6.756, 5.614, 10.06], [2.819, 8.422, 9.833], [4.083, 4.771, 11.411], [7.601, 5.665, 5.959], [6.919, 4.729, 8.713], [2.731, 8.638, 13.395], [6.536, 8.684, 14.352], [7.612, 5.646, 7.581], [3.99, 6.15, 10.56], [9.173, 5.46, 5.512], [4.279, 8.931, 12.95], [2.057, 3.175, 7.5], [10.387, 9.056, 5.919], [0.528, 9.771, 10.054], [5.102, 0.3, 5.905], [6.68, 5.839, 11.691], [5.566, 8.991, 8.255], [0.56, 4.626, 10.115], [2.297, 3.096, 12.984], [8.261, 1.909, 9.756], [7.103, 7.134, 5.422], [6.334, 7.385, 12.044], [1.957, 2.213, 5.086], [1.366, 8.482, 10.551], [1.336, 4.87, 5.602], [5.809, 9.496, 9.75], [7.967, 6.163, 15.817], [9.575, 0.152, 15.033], [0.527, 7.189, 10.061], [2.966, 1.466, 9.316], [1.699, 8.585, 12.14], [9.947, 6.275, 16.33], [3.036, 4.749, 15.657], [4.833, 6.878, 20.2], [1.31, 7.212, 22.419], [10.476, 4.834, 17.804], [6.302, 4.253, 18.023], [8.31, 5.846, 23.895], [10.06, 4.547, 23.524], [4.812, 1.963, 22.422], [4.812, 5.844, 23.892], [6.542, 5.417, 19.897], [8.31, 1.688, 20.264], [4.697, 2.843, 18.516], [8.139, 2.902, 18.245], [6.558, 9.796, 23.521], [6.563, 4.55, 23.522], [8.362, 4.417, 19.631], [6.538, 0.319, 19.832], [6.559, 8.323, 22.13], [1.222, 9.688, 20.032], [1.309, 1.961, 22.424], [8.505, 9.758, 19.749], [1.309, 8.652, 23.944], [8.308, 0.594, 23.899], [3.042, 5.465, 19.848], [10.106, 0.542, 19.784], [10.058, 9.798, 23.522], [3.061, 3.073, 22.138], [10.06, 3.073, 22.136], [8.307, 8.653, 23.942], [4.814, 3.403, 23.949], [5.977, 4.716, 14.91], [1.24, 1.752, 20.269], [3.068, 4.152, 18.313], [2.968, 1.639, 18.482], [4.807, 0.594, 23.894], [10.06, 8.323, 22.132], [3.06, 8.324, 22.132], [4.852, 7.212, 16.592], [8.31, 7.211, 22.417], [1.365, 2.997, 18.472], [8.626, 2.93, 13.59], [4.809, 7.212, 22.418], [3.061, 4.547, 23.524], [10.01, 4.92, 14.957], [1.311, 5.842, 23.893], [10.0, 1.969, 18.256], [3.061, 0.237, 19.863], [6.533, 1.673, 18.318], [1.231, 4.392, 20.032], [10.101, 5.608, 19.76], [9.973, 7.222, 18.468], [8.311, 3.404, 23.949], [8.228, 6.908, 20.313], [10.057, 5.794, 21.937], [2.98, 6.801, 18.28], [8.31, 1.961, 22.424], [4.826, 4.336, 20.09], [1.309, 3.401, 23.952], [3.052, 0.545, 21.938], [4.798, 9.654, 20.148], [3.06, 5.796, 21.938], [10.056, 0.545, 21.939], [1.4, 8.236, 18.611], [4.81, 8.652, 23.945], [6.557, 0.546, 21.938], [3.008, 6.597, 16.007], [6.679, 6.724, 18.309], [1.307, 0.593, 23.896], [6.562, 5.796, 21.934], [6.563, 3.074, 22.135], [3.058, 9.799, 23.522], [10.104, 2.505, 15.131], [0.607, 9.394, 15.654], [8.349, 3.276, 16.336], [6.434, 9.307, 18.319], [4.408, 2.658, 16.539], [3.148, 9.315, 18.255], [2.147, 9.733, 14.485], [4.779, 8.186, 18.615], [4.836, 1.637, 20.27], [8.323, 9.052, 14.939], [8.126, 8.172, 18.645], [9.978, 7.962, 14.655], [1.611, 2.698, 16.371], [8.665, 8.46, 16.769], [0.5, 9.827, 17.586], [1.329, 6.928, 20.267], [7.914, 4.502, 14.456], [0.75, 3.194, 13.345], [1.223, 7.479, 16.503], [4.201, 3.436, 10.493], [9.828, 3.905, 11.778], [6.189, 5.698, 16.582], [6.578, 9.995, 12.133]]}, "structure_after_r2SCAN": {"cell_angstrom": [10.5, 10.5, 29.0], "elements": "O O O O O O O O O O Si O O Si O Si O Si Si Si O O Si O Si Si O O O O O O O O O Si Si Si Si O O O O Si Si Si Si O O O O O O Si O Si Si Si O Si Si O O O Si O O O O O O O Hf O O Hf O O O Hf Hf O Hf O Hf Hf Hf Hf O Hf O O Hf O O O Hf Hf Hf O O O O O O O O O O O O Hf Hf O Hf Hf O O O Hf O O Hf O O O O O Hf O O O O O O Hf O O Hf O O O O Hf Y Sn O O O O O Sn O Sn Sn O O O O O Sn O O O Y Sn O", "tags": "00000010100110011001011100111000000101111111001101010010101110101011111111121122221111221121212211222221111222121122121111112121212212212211222211111111111111111111111", "positions_angstrom": [[5.554, 1.892, 6.024], [6.562, 4.452, 5.516], [10.26, 9.547, 7.462], [0.335, 1.472, 8.581], [4.855, 10.169, 7.389], [3.696, 0.195, 5.048], [7.97, 5.531, 12.445], [0.95, 10.071, 5.135], [2.796, 4.66, 12.484], [6.982, 8.707, 7.49], [5.445, 3.518, 6.319], [2.854, 7.503, 14.248], [4.531, 0.927, 11.249], [2.313, 3.588, 5.952], [0.058, 5.784, 7.727], [3.478, 7.078, 9.273], [2.878, 2.764, 14.364], [0.138, 5.9, 6.113], [1.889, 1.726, 8.184], [5.899, 8.835, 12.757], [4.656, 7.613, 8.294], [2.407, 6.077, 8.601], [2.802, 3.483, 15.811], [7.986, 3.491, 9.175], [2.177, 0.62, 5.508], [10.296, 10.442, 8.79], [6.698, 1.517, 10.107], [2.353, 2.128, 11.873], [9.171, 2.101, 11.003], [8.821, 9.131, 5.431], [3.919, 3.954, 5.861], [5.776, 3.847, 7.909], [0.394, 7.495, 5.763], [2.238, 0.575, 7.117], [6.264, 9.827, 5.248], [5.919, 0.293, 10.743], [7.304, 8.705, 5.876], [3.503, 2.046, 10.748], [0.854, 5.816, 9.139], [5.427, 5.014, 12.241], [8.728, 0.491, 9.01], [6.696, 5.636, 10.038], [2.754, 8.456, 9.737], [4.02, 4.872, 11.447], [7.601, 5.665, 5.959], [6.919, 4.729, 8.713], [2.769, 8.778, 13.272], [6.526, 8.802, 14.273], [7.612, 5.646, 7.581], [3.942, 6.254, 10.603], [9.173, 5.46, 5.512], [4.292, 9.044, 12.789], [2.057, 3.175, 7.5], [10.387, 9.056, 5.919], [0.471, 9.764, 10.074], [5.102, 0.3, 5.905], [6.611, 5.946, 11.646], [5.566, 8.991, 8.255], [0.532, 4.612, 10.121], [2.147, 3.25, 13.008], [8.232, 1.903, 9.742], [7.103, 7.134, 5.422], [6.3, 7.498, 11.955], [1.957, 2.213, 5.086], [1.33, 8.47, 10.502], [1.336, 4.87, 5.602], [5.74, 9.527, 9.753], [7.954, 6.763, 16.117], [9.573, 0.452, 14.694], [0.496, 7.173, 10.036], [2.906, 1.513, 9.379], [1.692, 8.534, 12.085], [9.892, 6.537, 16.283], [2.68, 5.095, 15.603], [4.578, 7.44, 20.293], [1.022, 7.785, 22.48], [10.283, 5.305, 17.901], [6.082, 4.804, 18.055], [8.021, 6.42, 23.955], [9.772, 5.12, 23.584], [4.524, 2.536, 22.483], [4.524, 6.417, 23.952], [6.318, 5.991, 19.952], [7.99, 2.276, 20.343], [4.431, 3.409, 18.574], [7.861, 3.427, 18.29], [6.27, 10.369, 23.582], [6.274, 5.124, 23.582], [8.127, 4.984, 19.655], [6.216, 0.862, 19.91], [6.27, 8.897, 22.19], [0.84, 10.285, 19.842], [1.021, 2.535, 22.484], [8.224, 10.327, 19.772], [1.02, 9.225, 24.005], [8.019, 1.167, 23.959], [2.757, 6.024, 19.907], [9.762, 1.14, 19.912], [9.769, 10.371, 23.583], [2.772, 3.646, 22.198], [9.772, 3.647, 22.196], [8.018, 9.226, 24.002], [4.525, 3.977, 24.009], [5.956, 5.333, 14.938], [0.961, 2.31, 20.361], [2.775, 4.734, 18.346], [2.704, 2.216, 18.574], [4.518, 1.167, 23.954], [9.772, 8.896, 22.192], [2.771, 8.898, 22.192], [4.687, 7.644, 16.67], [8.021, 7.785, 22.477], [1.08, 3.544, 18.561], [8.401, 3.141, 13.632], [4.52, 7.785, 22.478], [2.773, 5.12, 23.585], [9.773, 5.19, 14.903], [1.022, 6.416, 23.953], [9.726, 2.484, 18.35], [2.735, 0.793, 19.917], [6.247, 2.22, 18.396], [0.955, 4.97, 20.125], [9.838, 6.238, 19.797], [9.681, 7.79, 18.309], [8.022, 3.978, 24.009], [8.03, 7.5, 20.351], [9.769, 6.368, 21.997], [2.78, 7.373, 18.343], [8.022, 2.534, 22.484], [4.569, 4.929, 20.104], [1.021, 3.974, 24.012], [2.764, 1.119, 21.998], [4.457, 10.225, 20.271], [2.772, 6.37, 21.998], [9.767, 1.118, 21.999], [1.146, 8.806, 18.462], [4.521, 9.225, 24.006], [6.269, 1.119, 21.998], [2.908, 6.906, 16.074], [6.483, 7.289, 18.393], [1.018, 1.166, 23.957], [6.273, 6.369, 21.995], [6.274, 3.647, 22.195], [2.77, 10.372, 23.583], [9.914, 2.73, 15.115], [0.592, 9.696, 15.328], [8.141, 3.671, 16.358], [6.098, 9.815, 18.519], [4.144, 3.168, 16.612], [2.912, 9.884, 18.314], [2.152, 9.987, 14.211], [4.481, 8.716, 18.721], [4.551, 2.215, 20.338], [8.163, 9.512, 14.996], [7.886, 8.779, 18.57], [9.731, 8.267, 14.871], [1.321, 3.111, 16.472], [8.075, 9.788, 16.877], [0.477, 10.232, 17.186], [1.021, 7.532, 20.258], [7.787, 4.786, 14.455], [0.576, 3.368, 13.296], [1.131, 7.76, 16.444], [4.12, 3.535, 10.535], [9.645, 3.962, 11.681], [6.142, 6.268, 16.636], [6.599, 10.121, 12.065]]}, "run_times": ["melt and quench of 2 cells with the learned potential PET-MAD, 64 runs (167 atoms): 2,192 to 5,399 s each on 4 vCPUs (AMD EPYC, Intel Xeon).", "r²SCAN relaxation, 127 runs (167 atoms): 117 to 1,279 s each on 16 vCPUs (AMD EPYC, Intel Xeon).", "HSE06 single point, 4 runs (167 atoms): 496 to 995 s each on 16 vCPUs (AMD EPYC, Intel Xeon)."]}